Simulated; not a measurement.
{"property": "XPS core-level shifts at a defect", "host": "wurtzite ZnO", "formula": "ZnO", "space_group": "P6_3mc", "defect": "Na on a site of Zn next to an interstitial H", "symbol": "Na_Zn–H_i(0)", "charge": 0, "series": ["Core-level shifts of Na in wurtzite ZnO", "Core-level shifts of the host's atoms around a guest on a site of Zn next to an interstitial H in wurtzite ZnO"], "method": "Every value is calculated by DFT, and not measured, in the plane-wave PAW program VASP 6.6.1. The cell has 140 sites, on a lattice from r²SCAN in our DFT code, with one mean-value k-point, a cutoff of 410 eV, a finer grid for the density than usual and the PAW files H, Na_pv, O and Zn. The start is the lowest state of this charge in an earlier search of many sites, shapes and spins, in r²SCAN and HSE06. Its relaxation is in the meta-GGA r²SCAN, as a closed shell. That state's bonds, charges and core levels are used to choose at most three atoms, within 5.5 Å of the defect. On that structure, r²SCAN, the screened hybrid HSE06 and the GGA PBEsol give each one's binding energy as the difference of two total energies (ΔSCF), without and with a whole core hole. Its electron leaves the cell, the valence electrons relax, and the atoms and the other core electrons are held. The hole has no spin, and there is no spin–orbit coupling. Such an energy holds a constant of the PAW file, so only its shift is given, from a reference in the same supercell. Our own code aligns each cell with the perfect one by its far atoms' core levels, and takes out the potential of a charged defect's images, as Kumagai and Oba's point charges (Phys. Rev. B 89, 195205) in the crystal's calculated static permittivity. Bader charges are from critic2, with the smooth valence density summed in the whole density's basins, so they can differ from all-electron ones. The warm-ups start from neutral atoms' density, which in a charged cell draws a harmless warning from VASP's mixer (BRMIX).", "definitions": "A positive shift is to a higher binding energy. It's that between two peaks of one sample, with one Fermi level, in the limit of few defects. A defect that moves the Fermi level also moves all the peaks together, which isn't counted. A charged defect's own potential is counted, with no screening by free carriers or by a nearby defect of the other sign. The initial-state part is from the Kohn–Sham core level in the ground state, and the screening part is the rest, which is negative where the electrons screen the hole better than at the reference. The final state is the one that an SCF with a closed shell reached, and there are no satellites, widths or intensities. Few atoms lie beside a dilute defect, so a shift doesn't show that its peak could be seen. A small v is a vacancy.", "lab_check": "This method missed its lab check, whose mark was a mean miss of 25%. On 36 shifts of a host's atom with one or two known bonds changed, r²SCAN's mean miss was 0.63 eV, or 56% of the measured shifts' mean size (59% in HSE06 and 52% in PBEsol). Of the 34 that were measured at 0.3 eV or more, it gave 33 the right sign and 1 almost no shift, but it gave the smaller shift of Si–H in silicon the wrong sign. All are lines of O, C, Si, Ge or As, so no metal's line was checked, and none was measured at a lone defect in a bulk crystal. They are of the same bond at a surface, at an interface or in a film, where its strain, screening and charge differ. Our shift was too large in 13 of the 14 where our defect was charged (mostly O–H), and too small in 15 of the 22 where it was neutral. On 6 shifts between two forms of a guest, mostly in heavily doped or implanted samples, r²SCAN's mean miss was 2.55 eV (89%), with every sign right. Most of that miss is from two shifts in SiO₂ between forms of opposite charge, which it made about 2.5 times too large.", "known_error": "In our tests in r²SCAN, a cell about twice as large moved 35 shifts at 16 charged defects by a mean 0.02 eV (1.5% of their mean size) and at most 0.08, and 12 shifts at 6 neutral ones by a mean 0.04 eV (6%) and at most 0.15, at a deep defect in silicon. A cutoff of 600 eV with harder PAW files for the light elements moved 20 shifts by a mean 0.01 eV (0.7%). Like atoms' core levels in the perfect cells differ by up to 0.04 eV, and mostly by under 0.01, so a shift of under 0.1 eV means little. Searching 61 defects again, with three times the random moves, found a lower state at 7 of their 183 stable charges (4%).", "notes": ["H has no core level."], "lines": [{"line": "Na 1s", "atom": "Na1", "which": "the defect's own Na", "neighbours_in_r²SCAN": "4 O at 2.18 to 2.27 Å", "Bader_charge_in_r²SCAN_e": 0.86, "against": "the line of Na_Zn(-1) in the same crystal", "shift_eV": {"r²SCAN": 1.14, "HSE06": 1.18, "PBEsol": 1.08}, "agreement_between_methods": "The three methods agree on the sign. They span 0.10 eV, or 9% of their mean size.", "parts_in_r²SCAN_eV": {"initial_state": 1.03, "screening": 0.11}, "alignment_and_images_included_in_r²SCAN_eV": 0.39, "reference_sites_in_r²SCAN": [{"neighbours": "4 O at 2.18 to 2.20 Å", "Bader_charge_e": 0.84}]}, {"line": "O 1s", "atom": "O3", "which": "an O that is bonded to H, and is on or near a site of its own, 1.0 Å from the nearest part of the defect", "neighbours_in_r²SCAN": "1 H at 0.98 Å, 3 Zn at 2.10 to 2.11 Å and 1 Na at 2.27 Å", "Bader_charge_in_r²SCAN_e": -1.31, "against": "the line of O in the perfect crystal", "shift_eV": {"r²SCAN": 1.89, "HSE06": 1.96, "PBEsol": 1.65}, "agreement_between_methods": "The three methods agree on the sign. They span 0.31 eV, or 17% of their mean size.", "parts_in_r²SCAN_eV": {"initial_state": 1.19, "screening": 0.7}, "alignment_and_images_included_in_r²SCAN_eV": 0.03, "reference_sites_in_r²SCAN": [{"neighbours": "4 Zn at 1.97 to 1.98 Å", "Bader_charge_e": -1.27}]}, {"line": "O 1s", "atom": "O4", "which": "of the O at and around the defect, the one with the largest negative initial-state shift, which is on or near a site of its own, 2.2 Å from the nearest part of the defect", "neighbours_in_r²SCAN": "3 Zn at 1.92 Å and 1 Na at 2.18 Å", "Bader_charge_in_r²SCAN_e": -1.29, "against": "the line of O in the perfect crystal", "shift_eV": {"r²SCAN": -0.69, "HSE06": -0.73, "PBEsol": -0.68}, "agreement_between_methods": "The three methods agree on the sign. They span 0.05 eV, or 7% of their mean size.", "parts_in_r²SCAN_eV": {"initial_state": -0.83, "screening": 0.14}, "alignment_and_images_included_in_r²SCAN_eV": 0.03, "reference_sites_in_r²SCAN": [{"neighbours": "4 Zn at 1.97 to 1.98 Å", "Bader_charge_e": -1.27}]}], "structure_in_r²SCAN": {"shape": "One Na lies on a 4-fold site of Zn, with 4 O at 2.18 to 2.27 Å. One H lies between the sites, with 1 O at 0.98 Å. Those two atoms are 3.25 Å apart.", "largest_force_eV_per_Å": 0.03, "triplet_above_the_closed_shell_at_this_structure_and_k_point_eV": 2.06, "nearest_and_most_shifted_atoms": {"columns": "atom, x, y and z (Å from the defect's middle), Bader charge (e), and initial-state shift (eV; Na 1s, O 1s and Zn 2p) from its own site in the perfect crystal, or for one of the defect's own atoms from its reference", "rows": ["Na1 -1.342 -0.780 0.479 +0.86 +1.03", "H2 1.343 0.780 -0.479 +0.61 –", "O3 0.528 0.310 -0.214 -1.31 +1.19", "O4 -3.203 0.177 -0.120 -1.29 -0.83", "O5 -1.453 -2.868 -0.130 -1.29 -0.83", "O6 3.380 0.095 -0.078 -1.28 +0.18", "Zn7 1.913 -0.999 0.658 +1.26 +0.56", "O8 1.774 2.888 -0.076 -1.28 +0.19", "Zn9 0.099 2.170 0.669 +1.26 +0.56", "O10 -1.443 -0.833 2.674 -1.29 -0.76", "Zn11 0.119 0.075 -2.270 +1.26 +0.47", "Zn12 3.411 1.974 0.580 +1.27 +0.18", "Zn13 1.766 2.911 -2.070 +1.27 +0.16", "Zn14 3.406 0.074 -2.075 +1.27 +0.16", "O15 1.779 -0.856 -2.697 -1.27 +0.13", "O16 0.144 1.977 -2.699 -1.27 +0.13", "Zn17 -4.689 -0.836 0.554 +1.27 -0.23"]}, "references": {"Na_Zn(-1)": "One Na lies on a 4-fold site of Zn, with 4 O at 2.18 to 2.20 Å."}, "primitive_cell_Å": ["3.2354 0.0000 0.0000", "-1.6177 2.8020 0.0000", "0.0000 0.0000 5.2115"], "supercell_matrix": [[2, 4, -1], [1, -3, -1], [-4, -3, -1]], "nearest_image_Å": 12.4}, "run_times": ["r²SCAN relaxation in VASP, with core levels and a triplet's single point, 2 runs (140 to 141 atoms): 674 to 909 s each on 16 vCPUs (AMD EPYC, Intel Xeon).", "r²SCAN relaxation of the perfect cell in VASP, with core levels (140 atoms): 606 s on 16 vCPUs (AMD EPYC).", "r²SCAN single point in VASP, and its Bader charges in critic2, 3 runs (140 to 141 atoms): 365 to 525 s each on 16 vCPUs (AMD EPYC).", "r²SCAN single points without a core hole and with each, in VASP, from a semilocal warm-up, 3 runs (140 to 141 atoms): 590 to 2,314 s each on 16 vCPUs (AMD EPYC).", "HSE06 single point without a core hole, in VASP, from a semilocal warm-up, 3 runs (140 to 141 atoms): 999 to 1,594 s each on 16 vCPUs (AMD EPYC, Intel Xeon).", "HSE06 single point with a core hole, in VASP, from a semilocal warm-up, 5 runs (140 to 141 atoms): 1,216 to 1,996 s each on 16 vCPUs (AMD EPYC).", "PBEsol single points without a core hole and with each, in VASP, from a semilocal warm-up, 3 runs (140 to 141 atoms): 512 to 687 s each on 16 vCPUs (AMD EPYC).", "PBEsol single point without a core hole, in VASP, from a semilocal warm-up (140 atoms): 241 s on 16 vCPUs (AMD EPYC)."]}